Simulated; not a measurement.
{"formula": "Zr2Pd2Zn", "space_group": "P4/mbm", "property": "electric field gradients and quadrupole couplings", "method": {"name": "r²SCAN", "program": "our DFT code", "known_error": "In our tests on 74 crystals, 83 quadrupole couplings of various elements lay typically 10% from the measured ones, and within 25% four times in five, though small ones can be far off."}, "notes": ["The gradients are for atoms at rest. Vzz is the tensor's principal value of largest size. A coupling is the size of eQVzz/h, for the isotope's tabulated quadrupole moment Q (Stone, IAEA, INDC(NDS)-0833, 2021).", "The gradient at Pd is what is left of large parts that cancel. In our repeats of gradients over 0.3 × 10²¹ V/m² that passed our other checks, our DFT code's and VASP's sizes differed by over a quarter at 3 of 36 sites of Pd and 12 of 55 of Pt."], "caution": "Some of these results are doubtful; see the notes after them.", "values": {"sites": {"Zr": {"Vzz_1e21_V_per_m2": -5.48, "asymmetry": 0.39, "isotope": "91Zr", "quadrupole_coupling_size_MHz": 23.3, "highest_NQR_line_MHz": 6.8}, "Pd": {"Vzz_1e21_V_per_m2": 10.4, "asymmetry": 0.17, "isotope": "105Pd", "quadrupole_coupling_size_MHz": 166, "highest_NQR_line_MHz": 49.7}, "Zn": {"Vzz_1e21_V_per_m2": 3.77, "asymmetry": 0.0, "Vzz_axis": "along c", "isotope": "67Zn", "quadrupole_coupling_size_MHz": 11.1, "highest_NQR_line_MHz": 3.34}}}, "structure": {"cell": {"a": 7.362, "c": 3.397}, "sites": [["Zr", "4g", 0.1739, 0.6739, 0], ["Pd", "4h", 0.37, 0.87, 0.5], ["Zn", "2b", 0, 0, 0.5]], "relaxed_in": "r²SCAN", "starting_structure": "a calculated one from the Alexandria database"}, "ground_state": {"method": "r²SCAN", "program": "our DFT code", "energy_above_hull_meV_per_atom": 61, "magnetic_order": "none"}, "notes_on_the_results": {"notes": ["At Zr and Pd, a coarser mesh of k-points may change the gradient by up to a quarter, or by 0.04 × 10²¹ V/m² where it is small."]}, "run_times": {"this_property": ["Our DFT code, r²SCAN single point with electric field gradients (10 atoms, 2,048 k-points): 12 s on 16 vCPUs (AMD EPYC).", "Our DFT code, r²SCAN single point with electric field gradients (10 atoms, 936 k-points): 32 s on 4 vCPUs (AMD EPYC).", "Together these used 5.3 vCPU-minutes."]}}